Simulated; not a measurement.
{"formula": "CuAgZn", "space_group": "C2/m", "property": "electric field gradients and quadrupole couplings", "method": {"name": "r²SCAN", "program": "dft", "known_error": "In our tests on 74 crystals, 83 quadrupole couplings of various elements lay typically 10% from the measured ones, and within 25% four times in five, though small ones can be far off."}, "notes": ["The gradients are for atoms at rest. Vzz is the tensor's principal value of largest size. A coupling is the size of eQVzz/h, for the isotope's tabulated quadrupole moment Q (Stone, IAEA, INDC(NDS)-0833, 2021)."], "caution": "Some of these results are doubtful; see the notes after them.", "values": {"sites": {"Cu": {"Vzz_1e21_V_per_m2": 0.77, "asymmetry": 0.5, "Vzz_axis": "along b", "isotope": "63Cu", "quadrupole_coupling_size_MHz": 4.11, "highest_NQR_line_MHz": 2.14}, "Ag": {"Vzz_1e21_V_per_m2": -1.28, "asymmetry": 0.41}, "Zn": {"Vzz_1e21_V_per_m2": 1.05, "asymmetry": 0.5, "isotope": "67Zn", "quadrupole_coupling_size_MHz": 3.09, "highest_NQR_line_MHz": 0.887}}}, "structure": {"cell": {"a": 8.691, "b": 3.75, "c": 5.543, "beta": 109.55}, "sites": [["Cu", "4i", 0.1584, 0, 0.075], ["Ag", "4i", 0.169, 0, 0.5965], ["Zn", "4i", 0.4925, 0, 0.2294]], "relaxed_in": "r²SCAN", "starting_structure": "a calculated one from the Alexandria database"}, "ground_state": {"method": "r²SCAN", "program": "dft", "energy_above_hull_meV_per_atom": 73, "magnetic_order": "none"}, "notes_on_the_results": {"notes": ["At Cu, a coarser mesh of k-points changes the gradient by 8%.", "By Löwdin's projections, Cu's d orbitals hold 9.83 electrons, and dxy + dx²−y² − (dxz + dyz)/2 − dz² is 0.00, with z along the axis of Vzz. These counts move charge from anions to cations, so they compare only between sites with like neighbours, and to about 0.03 electron. A positive imbalance makes Vzz more positive, but uneven p orbitals, which aren't counted, often outweigh it.", "At Ag and Zn, a coarser mesh of k-points may change the gradient by up to a quarter, or by 0.04 × 10²¹ V/m² where it is small."]}, "run_times": {"this_property": ["r²SCAN single point with electric field gradients, 2 runs (6 atoms): 19 s (2,160 k-points) and 37 s (4,500 k-points) on 16 vCPUs (Intel Xeon).", "r²SCAN single point (6 atoms, 972 k-points): 32 s on 4 vCPUs (AMD EPYC).", "Together these used 17 vCPU-minutes."]}}